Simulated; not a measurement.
{"formula": "Rh2GeP", "space_group": "P2_1/c", "property": "electric field gradients and quadrupole couplings", "method": {"name": "r²SCAN", "program": "dft", "known_error": "In our tests on 74 crystals, 83 quadrupole couplings of various elements lay typically 10% from the measured ones, and within 25% four times in five, though small ones can be far off."}, "notes": ["The gradients are for atoms at rest. Vzz is the tensor's principal value of largest size. A coupling is the size of eQVzz/h, for the isotope's tabulated quadrupole moment Q (Stone, IAEA, INDC(NDS)-0833, 2021). A site's number counts its element's sites in the structure's order."], "caution": "Some of these results are doubtful; see the notes after them.", "values": {"sites": {"Rh1": {"Vzz_1e21_V_per_m2": -2.24, "asymmetry": 0.16}, "Rh2": {"Vzz_1e21_V_per_m2": 3.35, "asymmetry": 0.45}, "Ge": {"Vzz_1e21_V_per_m2": 9.32, "asymmetry": 0.78, "Vzz_axis": "at 82° to its shortest bond (to Rh)", "isotope": "73Ge", "quadrupole_coupling_size_MHz": 44.2, "highest_NQR_line_MHz": 6.98}, "P": {"Vzz_1e21_V_per_m2": -4.07, "asymmetry": 0.3}}}, "structure": {"cell": {"a": 6.994, "b": 6.052, "c": 5.456, "beta": 89.95}, "sites": [["Rh", "4e", 0.1062, 0.2055, 0.5025], ["Rh", "4e", 0.3506, 0.6996, 0.9982], ["Ge", "4e", 0.3811, 0.0921, 0.1925], ["P", "4e", 0.1277, 0.5688, 0.3109]], "relaxed_in": "r²SCAN", "starting_structure": "a calculated one from the Alexandria database"}, "ground_state": {"method": "r²SCAN", "program": "dft", "energy_above_hull_meV_per_atom": 0, "magnetic_order": "none"}, "notes_on_the_results": {"notes": ["By Löwdin's projections, Ge's p orbital along the axis of Vzz holds 0.81 electrons, and the two across it 0.94 each on average. These counts move charge from anions to cations, so they compare only between sites with like neighbours, and to about 0.03 electron. In our tests an imbalance of under 0.2 electron followed the gradient poorly.", "At Rh1, Rh2 and P, a coarser mesh of k-points may change the gradient by up to a quarter, or by 0.04 × 10²¹ V/m² where it is small."]}, "run_times": {"this_property": ["r²SCAN single point with electric field gradients, 2 runs (16 atoms): 17 s (420 k-points) and 29 s (840 k-points) on 16 vCPUs (AMD EPYC).", "r²SCAN single point (16 atoms, 420 k-points): 26 s on 16 vCPUs (AMD EPYC).", "Together these used 19 vCPU-minutes."]}}